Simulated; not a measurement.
{"formula": "ZrBeCd", "space_group": "Cmcm", "property": "electric field gradients and quadrupole couplings", "method": {"name": "r²SCAN", "program": "dft", "known_error": "In our tests on 74 crystals, 83 quadrupole couplings of various elements lay typically 10% from the measured ones, and within 25% four times in five, though small ones can be far off."}, "notes": ["The gradients are for atoms at rest. Vzz is the tensor's principal value of largest size. A coupling is the size of eQVzz/h, for the isotope's tabulated quadrupole moment Q (Stone, IAEA, INDC(NDS)-0833, 2021)."], "caution": "Some of these results are doubtful; see the notes after them.", "values": {"sites": {"Zr": {"Vzz_1e21_V_per_m2": 3.93, "asymmetry": 0.01, "isotope": "91Zr", "quadrupole_coupling_size_MHz": 16.7, "highest_NQR_line_MHz": 5.02}, "Be": {"Vzz_1e21_V_per_m2": 0.17, "asymmetry": 0.73, "Vzz_axis": "along b", "isotope": "9Be", "quadrupole_coupling_size_MHz": 0.218, "highest_NQR_line_MHz": 0.118}, "Cd": {"Vzz_1e21_V_per_m2": -9.67, "asymmetry": 0.35}}}, "structure": {"cell": {"a": 3.797, "b": 15.697, "c": 3.506}, "sites": [["Zr", "4c", 0, 0.0837, 0.25], ["Be", "4c", 0, 0.4623, 0.25], ["Cd", "4c", 0, 0.2981, 0.25]], "relaxed_in": "r²SCAN", "starting_structure": "a calculated one from the Open Quantum Materials Database"}, "ground_state": {"method": "r²SCAN", "program": "dft", "energy_above_hull_meV_per_atom": 7, "magnetic_order": "none"}, "notes_on_the_results": {"notes": ["At Zr and Cd, a coarser mesh of k-points may change the gradient by up to a quarter, or by 0.04 × 10²¹ V/m² where it is small."]}, "run_times": {"this_property": ["r²SCAN single point with electric field gradients (6 atoms, 3,840 k-points): 19 s on 16 vCPUs (Intel Xeon).", "r²SCAN single point with electric field gradients (6 atoms, 1,728 k-points): 26 s on 4 vCPUs (Intel Xeon).", "Together these used 6.8 vCPU-minutes."]}}